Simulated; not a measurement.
{"formula": "SrSiS3", "space_group": "P2_1/c", "property": "effective masses", "method": {"name": "r²SCAN+rVV10 without spin–orbit coupling or phonons, as the bare bands' conductivity masses, averaged over each edge's carriers at 300 K", "program": "The DFT code and BoltzTraP2 26.3.1", "known_error": "We have no test on bands as narrow as its holes', whose masses depend strongly on the functional, and whose real carriers often hop as small polarons, while in our tests the electrons' masses of 12 semiconductors were 8% off HSE06's."}, "notes": ["A carrier's mass is the harmonic mean over directions.", "The distance to the next band is the least at one k-point, among the states within 0.1 eV of the edge.", "Coordinates of k are in the reciprocal axes of the conventional cell.", "The remaining notes are on the crystal's structure and ground state.", "The gap in r²SCAN+rVV10 is typically 20 to 30% too narrow, by our tests."], "caution": "The crystal's structure or ground state is in some doubt; see the notes after the results.", "structure": {"cell": {"a": 5.857, "b": 8.29, "c": 11.745, "beta": 109.4}, "sites": [["Sr", "4e", 0.1456, 0.1698, 0.1891], ["Si", "4e", 0.1143, 0.6077, 0.0975], ["S", "4e", 0.0409, 0.1667, 0.9109], ["S", "4e", 0.1954, 0.5614, 0.9341], ["S", "4e", 0.3634, 0.5331, 0.2582]], "relaxed_in": "r²SCAN+rVV10", "starting_structure": "a calculated one from the Alexandria database"}, "values": {"electron_mass_mₑ": 2.1, "electron_masses_by_direction_mₑ": {"at 8° from a": 1.4, "along b": 2.1, "at 8° from the normal to the ab plane": 3.9}, "electron_density_of_states_mass_mₑ": 2.6, "effective_density_of_conduction_states_at_300_K_per_cm3": 1.1e+20, "conduction_bottom_at": "Γ", "distance_to_the_next_conduction_band_eV": 0.0, "hole_mass_mₑ": 4.2, "hole_masses_by_direction_mₑ": {"at 2° from the normal to the ab plane": 3.3, "along b": 3.4, "at 2° from a": 8.3}, "hole_density_of_states_mass_mₑ": 5.5, "effective_density_of_valence_states_at_300_K_per_cm3": 3.2e+20, "valence_top_at": "zone-boundary point k = (0.5, 0, 0)", "distance_to_the_next_valence_band_eV": 0.0}, "ground_state": {"method": "r²SCAN+rVV10", "program": "dft", "energy_above_hull_meV_per_atom": 91, "magnetic_order": "none"}, "notes_on_the_results": {"notes": ["The remaining notes are on the crystal's structure and ground state.", "Started from a learned potential's guess instead, DFT relaxes the crystal into another form, with space group P2_1/c and 25.17 Å³ per atom, which is 10 meV per atom lower, and which the energy above the hull doesn't count."]}, "run_times": {"this_property": ["r²SCAN+rVV10 single point with band energies, 6 runs (20 atoms, 16 k-points): from 16 s (bands at 33 k-points) to 55 s (bands at 320 k-points) on 16 vCPUs (Intel Xeon), summing to 3.7 min.", "BoltzTraP2, band interpolation and Boltzmann transport (20 atoms, 10 bands, 740 irreducible k-points): 19 s on 4 vCPUs (Intel Xeon).", "Together these used 60 vCPU-minutes."]}}